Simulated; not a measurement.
{"formula": "MgAs4", "space_group": "P4_12_12", "property": "point defect", "of": {"defect": "P on As's site", "site": ["As", "8b", 0.0205, 0.9007, 0.1251]}, "method": {"name": "r²SCAN supercell at one k-point, searched from several starting structures in PBEsol, corrected for its size, and set against HSE06's band edges", "program": "VASP 6.6.1, with our DFT code for the band edges and the permittivity, and pydefect 0.10.1 for the correction"}, "notes": ["An electron that might trap itself beside it wasn't sought. Only the nearest neighbours are listed, so longer bonds may be left out.", "The remaining notes are on the crystal's structure and ground state.", "The gap in r²SCAN is typically 20 to 30% too narrow, by our tests."], "values": {"host_band_gap_eV": 1.47, "stable_charges": [0], "transition_levels": [], "formation_energy_with_fermi_level_at_valence_band_top_eV": {"0": 0.12}, "formation_energy_with_fermi_level_in_mid_gap_eV": 0.12, "growth_for_these_energies": {"favours_the_defect": "most", "chemical_potentials_from_elements_at_0_K_eV": {"P": -0.12, "As": 0.0}, "in_equilibrium_with": ["solid MgP₄ from the Materials Project"]}}, "structure": {"cell": {"a": 5.435, "c": 15.895}, "sites": [["Mg", "4a", 0.1974, 0.1974, 0], ["As", "8b", 0.0205, 0.9007, 0.1251], ["As", "8b", 0.0692, 0.676, 0.7975]], "relaxed_in": "r²SCAN", "starting_structure": "a measured one from the Crystallography Open Database"}, "ground_state": {"method": "r²SCAN", "program": "our DFT code", "energy_above_hull_meV_per_atom": 0, "magnetic_order": "none"}, "notes_on_the_results": {"notes": ["Charges from +2 to −2 were calculated, in a supercell of 80 atoms whose images lie 10.9 Å apart. There, at one mean-value k-point, away from Γ, VASP relaxed 16 defect structures with PBEsol, and then, with r²SCAN, the best at each charge that the defect held. A relaxation stops, often at its first step in the second functional, once it is predicted to gain under 4 meV more in the first or 8 meV in the second, and that gain is counted. One that runs out of steps may have up to 50 meV left. The size correction (after Kumagai and Oba) uses a static permittivity of 12.5 to 15.4 by axis. Of two sites it is on the one that is lowest at a charge of 0, by 0.01 eV in PBEsol. Its other charges were started only there, and on another site its levels may differ.", "Aligned by the mean electrostatic potential, HSE06's valence-band top lies 0.19 eV below r²SCAN's, and its conduction-band bottom 0.14 eV above r²SCAN's, whose gap is 1.14 eV with the supercell's settings. Unless it is said below, a deep level stays put while those edges move, so its depth changes by that edge's shift.", "The defect is neutral at every Fermi level, with no level in the gap.", "At a charge of 0, it has 2 As at 2.32 Å and 2 Mg at 2.69 Å, where As had 2 As at 2.43 Å and 2 Mg at 2.74 Å."], "on_the_method": {"known_error": "This sort of defect wasn't checked systematically, but donors' levels deeper than 0.1 eV were 0.4 eV from measured ones on average, and anion vacancies' 0.6 eV; formation energies were 0.5 eV off for Schottky and Frenkel pairs, nearly all in halides, and a like calculation of neutral oxygen vacancies was 0.8 eV off."}}, "run_times": {"this_property": ["Our DFT code, r²SCAN single point (20 atoms, 18 k-points): 17 s on 4 vCPUs (Intel Xeon).", "Our DFT code, HSE06 single point with band energies (20 atoms, 36 k-points, bands at 3 k-points): 4.5 min on 16 vCPUs (Intel Xeon).", "Our DFT code, r²SCAN single point with band energies (20 atoms, 36 k-points, bands at 4 k-points): 36 s on 4 vCPUs (Intel Xeon).", "Our DFT code, r²SCAN DFPT Γ-point phonons, permittivity and Born charges with their ground state (20 atoms, 50 k-points, further k-points of its own for the field's response): 3.2 min on 16 vCPUs (AMD EPYC).", "pydefect, finite-size charge corrections, 12 runs: 2 to 3 s each on 4 vCPUs (AMD EPYC), summing to 28 s.", "Its runs, timed or not, include those on the perfect crystal, and any on an element, but not those behind its hull of competing phases."]}}